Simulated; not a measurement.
{"formula": "CePt4B", "space_group": "P6/mmm", "property": "a calculation that gave no result", "of": {"calculation": "the vibrations' shifts with pressure"}, "method": {"name": "the vibrations' shifts with pressure, for the crystal as relaxed in r²SCAN", "program": "dft"}, "notes": ["The remaining notes are on the crystal's structure and ground state.", "r²SCAN leaves the 4f electron of trivalent Ce at the Fermi level, which can make an insulator a metal. A partly filled 4f shell has several states in r²SCAN, and a calculation can end in one that is up to 0.1 eV per atom above the lowest.", "r²SCAN can give a metal moments that are too large, or that the real one lacks, and can choose the wrong order."], "caution": "The crystal's structure or ground state is in some doubt; see the notes after the results.", "structure": {"cell": {"a": 5.464, "c": 7.665}, "sites": [["Ce", "1a", 0, 0, 0], ["Ce", "1b", 0, 0, 0.5], ["Pt", "2c", "1/3", "2/3", 0], ["Pt", "6i", 0.5, 0, 0.3], ["B", "2d", "1/3", "2/3", 0.5]], "relaxed_in": "r²SCAN", "starting_structure": "a calculated one from the Materials Project"}, "ground_state": {"method": "r²SCAN", "program": "dft", "energy_above_hull_meV_per_atom": 19, "magnetic_order": "ferromagnetic", "kind_of_order_is_decided_in_this_method": false}, "notes_on_the_results": {"notes": ["No shifts with pressure are given, since the energy jumps in a strained cell, as it does where the electrons end in another state.", "The remaining notes are on the crystal's structure and ground state.", "The magnetic order is undecided, since the lowest states are too close to rank with confidence.", "A further run with spin–orbit coupling ended with markedly other moments than the ground state's, which may or may not be the coupling's doing."]}, "run_times": {"this_calculation": ["r²SCAN relaxation in a fixed cell, 8 runs (24 atoms, 224 k-points, spin-polarised): from 6.2 min (3 steps) to 9.3 min (4 steps) on 16 vCPUs (AMD EPYC), summing to 68 min."]}}